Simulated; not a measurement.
{"material": "amorphous C₃₄Si₃₄H₃₂ at 2.197 g/cm³", "family": "covalent amorphous films", "design": {"base": "Si", "second": "H", "second_percent": 32, "third": "C", "third_percent": 34, "fourth": null, "fourth_percent": 0, "packing": 95}, "nominal_atomic_percent": {"C": 34.0, "H": 32.0, "Si": 34.0}, "method": "One cell of this glass, which learned potentials quenched from the melt and DFT then relaxed. One cell's values scatter about the glass's. Springs hindered gas molecules from forming while it was hot, and where there is Si they also hinder any O from bonding to C or H. The density is an input. So fast a quench leaves far more dangling bonds than a real film has, and the composition may really crystallise or unmix. VASP then calculated the cells in r²SCAN+rVV10 at one k-point, without spin. A cell counts as relaxed if no force is over 0.15 eV/Å. A learned potential proposes how the ions follow a strain or a field, and directions in which it slides are pinned. That can leave one cell's modulus a fifth too high. The moduli are Voigt's averages, an upper bound. Neighbours are counted within 0.4 Å of the sum of their covalent radii but not across four-membered rings, and their means are over the atoms other than hydrogen. The mean bond length averages each kind of bond's median, and leaves out bonds to hydrogen. The formation energy is from the elements' crystals and molecules, whose runs had their own cutoff and k-meshes, with no correction. The electrons' responses are plain r²SCAN's. The spectrum is of independent electrons on a finer mesh, with the empty bands raised by HSE06's shift. The index is at 633 nm, from ε∞ in a finite field, with that spectrum's dispersion. A defect's absorption can pull a cell's index below √ε∞.", "check_against_measurements": {"summary": "Against measurements on deposited films, at their measured densities, this method's mean error, and its root-mean-square error in a change, were: Young's modulus 15% high and 31% (9 cases, and 4 with no value); index 31% high and 76% (10 cases, and 7 with no value); dielectric constant κ 4% low and 23% (13 cases, and 1 with no value). Over amorphous materials of all sorts, they were 1% high and 2% for 50 bond lengths, and 1% high and 13% for 53 coordination numbers. The index did no better than predicting no change. No formation energy or thermal conductivity was compared.", "properties": {"Young's modulus": {"bar": "missed, with an error in a change of 31%, against a bar of 22% and 143% for predicting no change", "least_change_taken_as_resolved": "37%"}, "dielectric constant κ": {"bar": "missed, with an error in a change of 23%, against a bar of 15% and 40% for predicting no change", "least_change_taken_as_resolved": "27%"}, "mean bond length": {"bar": "missed, with an error in a change of 2.7% among films, against a bar of 2% and 22% for predicting no change", "least_change_taken_as_resolved": "4%"}, "mean coordination number": {"bar": "missed, with an error in a change of 13% (15% among films), against a bar of 10% and 69% for predicting no change", "least_change_taken_as_resolved": "17%"}}, "failed": {"refractive index": "an error in a change of 76%, against a bar of 3.5% and 18% for predicting no change"}}, "atoms_in_the_cell": {"C": 44, "H": 42, "Si": 44}, "density_g_per_cm3": 2.197, "youngs_modulus_gpa": 149.483, "mean_coordination": 3.989, "mean_bond_length_angstrom": 1.906, "formation_energy_ev_per_atom": 0.05, "pressure_gpa": -3.195, "static_dielectric_constant": 7.709, "refractive_index": 2.348, "bulk_modulus_gpa": 79.725, "shear_modulus_gpa": 62.94, "electronic_dielectric_constant": 5.165, "hse06_gap_between_levels_at_gamma_ev": 2.77, "failures": [], "structure_from_the_learned_potential": {"cubic_cell_side_angstrom": 11.094, "positions_angstrom": {"C": [[5.779, 9.485, 7.876], [6.945, 5.137, 9.387], [5.756, 3.902, 6.777], [3.704, 7.612, 3.421], [11.08, 10.726, 1.999], [0.672, 8.988, 10.444], [4.626, 10.307, 4.819], [4.204, 3.813, 1.537], [5.053, 10.091, 10.678], [2.997, 8.903, 1.132], [6.153, 8.724, 2.191], [7.923, 3.224, 4.686], [10.103, 6.371, 10.704], [8.092, 5.962, 6.18], [2.038, 0.981, 4.008], [4.821, 2.465, 4.391], [2.291, 6.155, 10.868], [5.193, 6.487, 0.928], [6.236, 1.422, 9.194], [4.634, 6.53, 8.84], [7.306, 9.319, 5.08], [4.21, 0.8, 1.971], [7.236, 8.097, 10.403], [1.629, 9.161, 4.197], [3.272, 5.025, 5.132], [2.384, 0.301, 10.528], [0.487, 7.413, 2.003], [3.963, 3.93, 9.266], [8.558, 0.774, 5.902], [2.8, 8.705, 8.898], [9.317, 8.787, 1.426], [6.802, 0.463, 3.53], [5.917, 5.466, 3.849], [3.781, 7.589, 6.173], [7.541, 0.047, 0.796], [2.667, 2.684, 6.548], [9.847, 7.65, 4.623], [6.999, 0.941, 6.309], [1.854, 2.398, 3.257], [8.496, 3.155, 7.682], [8.837, 8.627, 7.536], [8.332, 6.387, 1.924], [1.75, 5.444, 7.78], [11.078, 2.92, 6.0]], "H": [[0.906, 3.102, 8.685], [2.802, 5.742, 2.303], [7.827, 2.641, 11.05], [0.444, 4.748, 1.284], [8.492, 5.31, 1.836], [0.393, 0.479, 1.443], [11.082, 8.466, 9.773], [9.576, 7.967, 8.001], [9.407, 1.678, 3.006], [0.961, 10.764, 8.212], [6.256, 2.654, 2.151], [10.396, 6.696, 9.707], [5.477, 2.04, 9.697], [2.598, 4.621, 4.367], [10.572, 1.308, 8.387], [10.783, 10.916, 4.706], [4.215, 3.597, 10.267], [1.266, 6.869, 5.434], [10.114, 3.882, 2.95], [10.241, 4.959, 4.401], [1.504, 0.688, 11.041], [4.654, 9.133, 10.318], [0.407, 8.66, 6.611], [8.132, 3.298, 1.856], [9.28, 9.621, 7.488], [3.997, 0.287, 8.405], [0.873, 6.002, 8.12], [2.021, 8.134, 8.353], [7.266, 4.333, 10.059], [9.571, 5.558, 8.402], [0.859, 2.484, 2.798], [2.84, 1.716, 7.039], [8.85, 1.145, 9.632], [4.909, 3.476, 0.769], [9.654, 5.385, 10.557], [10.107, 3.074, 10.055], [3.517, 3.091, 8.739], [2.838, 1.16, 10.035], [2.171, 2.438, 0.628], [9.082, 0.116, 6.602], [10.759, 5.924, 6.523], [6.884, 7.153, 7.98]], "Si": [[9.805, 5.91, 5.41], [0.578, 6.088, 0.66], [9.756, 7.476, 2.732], [1.682, 10.153, 9.358], [7.542, 1.29, 10.53], [2.522, 6.213, 6.295], [0.409, 8.242, 5.189], [8.69, 7.416, 0.348], [5.381, 4.82, 8.394], [6.565, 1.83, 4.729], [3.435, 8.868, 4.822], [5.261, 10.894, 9.007], [4.32, 8.129, 7.909], [6.964, 4.746, 5.328], [8.357, 10.796, 4.259], [6.172, 0.989, 1.935], [2.05, 8.146, 2.671], [3.003, 5.534, 9.243], [6.608, 9.501, 0.463], [9.65, 2.347, 8.858], [6.121, 9.783, 3.723], [7.254, 8.465, 8.525], [3.611, 10.641, 0.653], [3.051, 2.398, 1.805], [9.122, 10.51, 2.003], [2.326, 8.053, 10.653], [6.106, 10.311, 6.204], [4.153, 3.488, 5.836], [6.537, 6.657, 2.347], [0.808, 10.76, 3.715], [9.266, 2.567, 5.989], [1.191, 3.594, 7.304], [5.253, 3.773, 3.076], [6.779, 2.316, 7.567], [8.894, 3.077, 3.098], [8.347, 7.97, 5.82], [0.002, 9.088, 1.053], [4.374, 6.37, 4.556], [4.496, 8.035, 1.809], [8.262, 5.08, 7.95], [5.981, 6.613, 10.253], [1.474, 2.325, 5.135], [3.908, 0.753, 3.907], [3.591, 5.509, 1.091]]}}, "structure_relaxed_by_dft": {"cubic_cell_side_angstrom": 11.094, "positions_angstrom": {"C": [[5.789, 9.49, 7.879], [6.944, 5.114, 9.39], [5.747, 3.925, 6.76], [3.706, 7.638, 3.418], [11.059, 10.711, 1.978], [0.663, 8.957, 10.437], [4.631, 10.34, 4.813], [4.186, 3.82, 1.556], [5.057, 10.09, 10.69], [2.978, 8.895, 1.133], [6.167, 8.723, 2.191], [7.924, 3.244, 4.693], [10.111, 6.301, 10.715], [8.112, 5.968, 6.194], [2.02, 0.995, 4.005], [4.808, 2.512, 4.373], [2.299, 6.15, 10.875], [5.194, 6.49, 0.934], [6.165, 1.483, 9.234], [4.634, 6.527, 8.841], [7.306, 9.365, 5.053], [4.176, 0.78, 1.981], [7.236, 8.05, 10.391], [1.619, 9.179, 4.204], [3.26, 5.057, 5.125], [2.369, 0.29, 10.519], [0.505, 7.393, 2.015], [3.956, 3.938, 9.267], [8.537, 0.79, 5.889], [2.809, 8.696, 8.901], [9.318, 8.719, 1.429], [6.804, 0.55, 3.445], [5.902, 5.576, 3.908], [3.772, 7.611, 6.167], [7.643, 11.017, 0.744], [2.649, 2.705, 6.534], [9.858, 7.669, 4.622], [6.974, 0.961, 6.29], [1.836, 2.408, 3.243], [8.491, 3.133, 7.71], [8.845, 8.619, 7.524], [8.334, 6.341, 1.946], [1.745, 5.469, 7.775], [11.065, 2.975, 5.993]], "H": [[0.903, 3.132, 8.7], [2.799, 5.78, 2.3], [8.092, 2.639, 10.947], [0.494, 4.722, 1.336], [8.443, 5.25, 1.875], [0.384, 0.457, 1.415], [11.066, 8.429, 9.773], [9.561, 7.905, 7.955], [9.673, 1.668, 3.368], [0.955, 10.729, 8.187], [6.542, 3.445, 2.456], [10.399, 6.617, 9.712], [5.28, 2.061, 9.546], [2.599, 4.65, 4.347], [10.613, 1.378, 8.185], [10.721, 10.929, 4.661], [4.241, 3.657, 10.28], [1.256, 6.824, 5.371], [10.076, 3.929, 2.911], [10.228, 4.992, 4.361], [1.488, 0.696, 11.021], [4.658, 9.129, 10.328], [0.431, 8.61, 6.636], [8.279, 2.836, 1.875], [9.315, 9.606, 7.527], [3.981, 0.244, 8.397], [0.872, 6.032, 8.13], [2.03, 8.102, 8.372], [7.264, 4.29, 10.043], [9.606, 5.529, 8.406], [0.844, 2.478, 2.77], [2.808, 1.73, 7.018], [8.741, 0.974, 9.442], [4.947, 3.476, 0.837], [9.672, 5.301, 10.587], [10.126, 2.856, 10.044], [3.499, 3.074, 8.787], [2.835, 1.141, 10.013], [2.184, 2.396, 0.61], [9.058, 0.12, 6.584], [10.776, 5.958, 6.522], [6.862, 7.138, 7.952]], "Si": [[9.815, 5.918, 5.413], [0.59, 6.055, 0.679], [9.767, 7.438, 2.731], [1.674, 10.135, 9.347], [7.17, 1.486, 10.873], [2.49, 6.236, 6.285], [0.415, 8.249, 5.198], [8.689, 7.355, 0.348], [5.383, 4.812, 8.382], [6.539, 1.865, 4.7], [3.438, 8.901, 4.807], [5.269, 10.909, 9.022], [4.328, 8.136, 7.907], [6.967, 4.767, 5.33], [8.357, 10.853, 4.228], [6.154, 0.985, 1.765], [2.056, 8.138, 2.691], [2.996, 5.542, 9.239], [6.652, 9.485, 0.445], [9.549, 2.117, 8.894], [6.116, 9.85, 3.689], [7.261, 8.441, 8.515], [3.589, 10.635, 0.661], [3.057, 2.391, 1.801], [9.092, 10.468, 1.935], [2.328, 8.042, 10.653], [6.108, 10.329, 6.198], [4.139, 3.51, 5.823], [6.546, 6.69, 2.388], [0.788, 10.778, 3.701], [9.241, 2.591, 6.024], [1.176, 3.605, 7.313], [5.278, 3.881, 3.084], [6.777, 2.329, 7.586], [8.972, 2.982, 3.171], [8.351, 8.007, 5.793], [11.087, 9.053, 1.056], [4.367, 6.417, 4.585], [4.501, 8.044, 1.806], [8.289, 5.036, 7.969], [5.985, 6.586, 10.264], [1.451, 2.386, 5.103], [3.9, 0.789, 3.897], [3.596, 5.5, 1.089]]}}, "run_times": ["melt and quenches on learned NEPs in LAMMPS, and an anneal on PET-MAD-S 1.6, 6 runs (126 to 132 atoms): 7,322 to 9,594 s each on 4 vCPUs (AMD EPYC).", "r²SCAN+rVV10 relaxation in VASP, 6 runs (126 to 132 atoms): 250 to 806 s each on 16 vCPUs (AMD EPYC, Intel Xeon).", "r²SCAN response to a field in VASP, with no result: 79 s on 16 vCPUs (Intel Xeon).", "r²SCAN+rVV10 elastic constants in VASP, 6 runs (126 to 132 atoms): 609 to 1,499 s each on 16 vCPUs (AMD EPYC, Intel Xeon).", "HSE06 levels in VASP, 4 runs (126 to 132 atoms): 65 to 230 s each on 16 vCPUs (AMD EPYC).", "r²SCAN optical spectrum in VASP, 4 runs (126 to 132 atoms): 372 to 681 s each on 16 vCPUs (AMD EPYC, Intel Xeon).", "r²SCAN response to a field in VASP, 3 runs (126 to 132 atoms): 1,120 to 1,409 s each on 16 vCPUs (AMD EPYC).", "r²SCAN+rVV10 force constants in VASP, 3 runs (126 to 132 atoms): 779 to 1,076 s each on 16 vCPUs (AMD EPYC)."]}